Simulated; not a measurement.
{"formula": "Ti5NbBi2", "space_group": "I4/mmm", "property": "altermagnetism and spin splitting", "method": {"name": "r²SCAN", "program": "dft", "known_error": "Its classing of a given order agreed with a second analysis for all 137 antiferromagnets in our tests, so it is as sure as the calculated order and structure."}, "notes": ["The values leave out spin–orbit coupling.", "The remaining notes are on the crystal's structure and ground state.", "r²SCAN can give a metal moments that are too large, or that the real one lacks, and can choose the wrong order."], "caution": "The crystal's structure or ground state is in some doubt; see the notes after the results.", "structure": {"cell": {"a": 4.993, "c": 12.135}, "sites": [["Ti", "2a", 0, 0, 0], ["Ti", "8g", 0, 0.5, 0.1186], ["Nb", "2b", 0, 0, 0.5], ["Bi", "4e", 0, 0, 0.2491]], "relaxed_in": "r²SCAN", "starting_structure": "a calculated one from the Alexandria database"}, "values": {"is_altermagnet": false, "largest_spin_moment_within_a_sphere_μB": 0.77}, "ground_state": {"method": "r²SCAN", "program": "dft", "energy_above_hull_meV_per_atom": 39, "magnetic_order": "antiferromagnetic"}, "notes_on_the_results": {"notes": ["In the calculated order, spins are opposed in half of the Ti1–Ti1 pairs at 4.99 Å and in half at 7.02 Å. An element's sites are numbered as they come in the structure. The real crystal's pattern can be another.", "It isn't an altermagnet, since a translation takes one spin's atoms to the other's, which makes the two spins' bands the same at every k-point. None of the orders that were searched is one.", "The remaining notes are on the crystal's structure and ground state.", "Another structure of this formula, one built by analogy with a form of Ti₅NbSb₂, in space group P-4m2, lies 13 meV per atom below the crystal.", "In its magnetic order, a distortion strains the crystal by up to 0.2% and shifts atoms by up to 0.02 Å, which is averaged out in the structure that is given."]}}